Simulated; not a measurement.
{"formula": "Pt", "space_group": "Fm-3m", "property": "relaxed structure and ground state", "method": {"name": "rVV10", "program": "VASP 6.6.1", "in_general": "The crystal is relaxed with density functional theory in VASP, a plane-wave PAW code, using rVV10, a nonlocal van der Waals functional, with spin. DFT starts from a learned potential's guess (PET-MAD or PET-OMat) where that lies near the starting structure, and from the starting structure too where the guess goes far. A few collinear magnetic orders are tried wherever a moment survives, and the relaxation keeps the starting symmetry unless such an order lowers it. All this is at 0 K, for perfectly ordered crystals, without zero-point energy, spin–orbit coupling or a Hubbard U. VASP gives the energies, forces and stresses, and our own optimiser moves the atoms and the cell, with the stress corrected for the finite cutoff."}, "structure": {"cell": {"a": 4.018}, "sites": [["Pt", "4a", 0, 0, 0]], "relaxed_in": "rVV10", "starting_structure": "a measured one from the Crystallography Open Database", "before_relaxation": {"space_group": "Fm-3m", "cell": {"a": 3.922}, "sites": [["Pt", "4a", 0, 0, 0]]}}, "values": {"volume_Å3_per_atom": 16.22, "density_g_per_cm3": 19.97, "formation_energy_eV_per_atom": 0.0, "band_gap_eV": 0.0, "magnetic_order": "none"}, "measured": ["Measured at an unlisted temperature: a = 3.922 Å (Ochi et al., Inorganic Chemistry, 2013; COD 4334349). The relaxed volume is 7.5% larger."], "notes_on_the_results": {"notes": ["Relaxed Pt: space group Fm-3m, 1 atom in the primitive cell, 16.22 Å³ per atom, 19.97 g/cm³", "Neighbours: Pt has 12 Pt at 2.84 Å [cuboctahedron].", "Formation energy: 0.000 eV per atom, from fcc Pt (space group Fm-3m).", "Magnetism: no moments.", "This is the lowest state found from four collinear starts.", "Band gap (rVV10): none, so it is a metal. The density of states at the Fermi level, averaged over about 0.1 eV, is 2.18 per eV per atom."]}, "run_times": {"this_calculation": ["VASP, rVV10 single point, 6 runs (light settings): from 8 s (1 atom, 14×14×14 k-mesh) to 32 s (2 atoms, 1,372 k-points, spin-polarised) on 16 vCPUs, summing to 1.9 min.", "The learned potential PET-OMat, finite-difference Hessian to precondition DFT's relaxation, 5 runs (1 atom): 7 to 11 s each on 4 vCPUs (AMD EPYC), summing to 45 s.", "VASP, rVV10 relaxation, 5 runs (1 atom, 3 steps): from 39 s (19×19×19 k-mesh) to 2.7 min (19×19×19 k-mesh, spin-polarised) on 16 vCPUs, summing to 6.5 min.", "VASP, rVV10 single point with band energies (1 atom, 14×14×14 k-mesh, bands at 232 k-points): 21 s on 16 vCPUs (Intel Xeon).", "Together these used 2.4 vCPU-hours."]}}